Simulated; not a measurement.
{"formula": "LiBaAuS2", "space_group": "P2/c", "property": "effective masses", "method": {"name": "r²SCAN+rVV10 without spin–orbit coupling or phonons, as the bare bands' conductivity masses, averaged over each edge's carriers at 300 K", "program": "The DFT code and BoltzTraP2 26.3.1", "known_error": "In our tests against HSE06 with spin–orbit coupling, r²SCAN's mean masses were 8% off for the electrons of 12 semiconductors and 13% off for the holes of nine, which were mostly too light."}, "notes": ["A carrier's mass is the harmonic mean over directions.", "The distance to the next band is the least at one k-point, among the states within 0.1 eV of the edge.", "Spin–orbit coupling on its heavy atoms can change the masses markedly.", "Coordinates of k are in the reciprocal axes of the conventional cell.", "The remaining notes are on the crystal's structure and ground state.", "The gap in r²SCAN+rVV10 is typically 20 to 30% too narrow, by our tests."], "values": {"electron_mass_mₑ": 0.45, "electron_masses_by_direction_mₑ": {"at 15° from [101]": 0.29, "along b": 0.38, "at 12° from [10−1]": 1.6}, "electron_density_of_states_mass_mₑ": 0.55, "effective_density_of_conduction_states_at_300_K_per_cm3": 1e+19, "conduction_bottom_at": "Γ", "distance_to_the_next_conduction_band_eV": 0.96, "hole_mass_mₑ": 0.86, "hole_masses_by_direction_mₑ": {"at 6° from [10−1]": 0.61, "along b": 0.98, "at 9° from [101]": 1.2}, "hole_density_of_states_mass_mₑ": 0.91, "effective_density_of_valence_states_at_300_K_per_cm3": 2.2e+19, "valence_top_at": "zone-boundary point k = (0.5, 0, 0)", "distance_to_the_next_valence_band_eV": 0.22}, "structure": {"cell": {"a": 6.864, "b": 4.965, "c": 7.292, "beta": 103.26}, "sites": [["Li", "2e", 0, 0.4773, 0.25], ["Ba", "2f", 0.5, 0.8039, 0.25], ["Au", "2a", 0, 0, 0], ["S", "4g", 0.2503, 0.3177, 0.0478]], "relaxed_in": "r²SCAN+rVV10", "starting_structure": "a calculated one from the Alexandria database"}, "ground_state": {"method": "r²SCAN+rVV10", "program": "dft", "energy_above_hull_meV_per_atom": 35, "magnetic_order": "none"}, "run_times": {"this_property": ["r²SCAN+rVV10 single point with band energies, 6 runs (10 atoms, 40 k-points): from 4 s (bands at 257 k-points) to 7 s (bands at 53 k-points) on 16 vCPUs, summing to 34 s.", "BoltzTraP2, band interpolation and Boltzmann transport (10 atoms, 4 bands, 624 irreducible k-points): 22 s on 4 vCPUs (AMD EPYC).", "Together these used 11 vCPU-minutes."]}}